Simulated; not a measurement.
{"formula": "C10H10CoN4O4", "space_group": "P2_1/c", "property": "band gap and magnetic moments under pressure", "method": {"name": "r²SCAN+rVV10, from cells of slightly less and more volume with the shape and atoms relaxed, at 0 K", "program": "dft", "known_error": "In our tests of r²SCAN on nine mostly stiff crystals without moments, the gap's dE/d ln V was on average 1.0 eV from the measured one and its dE/dP 7 meV per GPa, though a soft crystal's error per GPa can be many times that, and those tests say nothing of a magnet's slopes."}, "notes": ["Its molecules, chains or layers are only weakly bound to one another, so the modulus, and any slope per GPa, is rough.", "The remaining notes are on the crystal's structure and ground state.", "Without a U, the gap in r²SCAN+rVV10 of a compound with moments on an open d shell can be several times too narrow.", "r²SCAN+rVV10 can choose the wrong magnetic order, or give one to a crystal that really has none."], "caution": "Some of these results are doubtful; see the notes after them.", "structure": {"cell": {"a": 8.166, "b": 4.998, "c": 14.157, "beta": 122.14}, "sites": [["Co", "2a", 0, 0, 0], ["C", "4e", 0.0749, 0.0131, 0.6481], ["C", "4e", 0.2067, 0.1508, 0.7606], ["C", "4e", 0.388, 0.2331, 0.556], ["C", "4e", 0.4183, 0.7144, 0.3901], ["C", "4e", 0.4369, 0.6, 0.6476], ["O", "4e", 0.046, 0.6641, 0.9289], ["O", "4e", 0.0868, 0.7359, 0.1421], ["N", "4e", 0.2984, 0.0687, 0.0799], ["N", "4e", 0.3899, 0.0188, 0.8324], ["H", "4e", 0.1269, 0.1562, 0.803], ["H", "4e", 0.2328, 0.1442, 0.246], ["H", "4e", 0.2995, 0.688, 0.8885], ["H", "4e", 0.3051, 0.0672, 0.504], ["H", "4e", 0.4179, 0.7801, 0.6824]], "relaxed_in": "r²SCAN+rVV10", "starting_structure": "a measured one from the Crystallography Open Database"}, "values": {"gap_slope_with_pressure_meV_per_GPa": -18.4, "gap_slope_with_log_volume_eV": 0.55, "least_direct_gap_slope_with_log_volume_eV": 0.44, "log_moment_slope_with_log_volume": 0.0, "hydrostatic_bulk_modulus_GPa": 30.1}, "ground_state": {"method": "r²SCAN+rVV10", "program": "dft", "energy_above_hull_meV_per_atom": 186, "band_gap_eV": 1.67, "magnetic_order": "ferromagnetic", "kind_of_order_is_decided_in_this_method": false}, "notes_on_the_results": {"notes": ["With 2% less and more volume (steps of 0.02 in ln V), and the shape and atoms relaxed, in the same magnetic order, the pressure changes by +0.65 and −0.56 GPa, which is a bulk modulus of 30.1 GPa. Each 1% of volume changes a by 0.26%, b by 0.15% and c by 0.88%, and the angles too.", "The r²SCAN+rVV10 gap changes by −11 meV when squeezed and by +11 meV when stretched, so dE/d ln V is 0.55 eV and dE/dP is −18.4 meV per GPa.", "The least direct gap changes by −9 meV when squeezed and by +9 meV when stretched, so its dE/d ln V is 0.44 eV and its dE/dP is −14.6 meV per GPa.", "The integral of the spin density's size, which is 0.11 μB per atom, changes by +0.01% when squeezed and by −0.01% when stretched, so d ln m/d ln V is 0.00. The net moment doesn't change.", "A slope of under 1 eV in the volume is within the method's error, so even its sign is unsure.", "The remaining notes are on the crystal's structure and ground state.", "Its volume ends 5% smaller than in the measured structure from which it began. The calculation leaves out thermal and zero-point expansion.", "The magnetic order is undecided, since the lowest states are too close to rank with confidence."]}, "run_times": {"this_property": ["r²SCAN+rVV10 relaxation in a fixed cell, 9 runs (58 atoms, 96 k-points, spin-polarised): from 1.7 min (1 step) to 6.2 min (9 steps) on 16 vCPUs (Intel Xeon), summing to 34 min.", "r²SCAN+rVV10 single point with band energies, 3 runs (58 atoms, 96 k-points, bands at 33 k-points, spin-polarised): 52 s to 1.9 min each on 16 vCPUs, summing to 4.2 min.", "Together these used 10 vCPU-hours."]}}